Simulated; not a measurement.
{"formula": "AlPS4", "space_group": "P-1", "property": "Bader charges", "method": {"name": "r²SCAN+rVV10, with Bader's analysis of the density", "program": "our DFT code", "known_error": "In our tests on over 100 crystals, our DFT code's and VASP's mean charges of an element differed by 0.01 e in the median, and by about 0.3 e at most, in perchlorates, where our DFT code's match a calculation with all the electrons."}, "notes": ["Sites are numbered by element in the order of the structure's list, and are given only where an element's atoms differ by 0.05 e or more.", "A Bader charge is not an oxidation state: in a salt it's usually smaller, and in an alloy it also counts how the atoms share the space.", "Our own script averages the atoms' charges, and gives any maximum of the density on a bond between two like atoms of a non-metal or metalloid to those atoms.", "The remaining notes are on the crystal's structure and ground state.", "The gap in r²SCAN+rVV10 is typically 20 to 30% too narrow, by our tests."], "values": {"mean_charges_e": {"Al": 2.35, "P": 1.59, "S": -0.98}, "charges_of_unlike_sites_e": {"S1": -0.95, "S2": -1.03, "S3": -0.94, "S4": -1.02}, "mean_basin_volumes_Å3": {"Al": 5.0, "P": 10.1, "S": 29.1}}, "structure": {"cell": {"a": 5.786, "b": 6.731, "c": 6.877, "alpha": 96.08, "beta": 98.06, "gamma": 90.71}, "sites": [["Al", "2i", 0.227, 0.3702, 0.368], ["P", "2i", 0.2892, 0.7164, 0.7197], ["S", "2i", 0.0587, 0.7324, 0.9129], ["S", "2i", 0.0731, 0.7235, 0.4489], ["S", "2i", 0.4413, 0.0878, 0.2562], ["S", "2i", 0.4548, 0.4409, 0.7176]], "relaxed_in": "r²SCAN+rVV10", "starting_structure": "a calculated one from the Alexandria database"}, "ground_state": {"method": "r²SCAN+rVV10", "program": "our DFT code", "energy_above_hull_meV_per_atom": 53, "magnetic_order": "none"}, "notes_on_the_results": {"notes": ["The remaining notes are on the crystal's structure and ground state.", "The crystal lies 53 meV per atom above another structure of this formula, one built by analogy with a form of GaPS₄, in space group P2_1/c.", "Another structure of this formula, a measured one (COD 1528186) in space group P222, lies 30 meV per atom below the crystal."]}, "run_times": {"this_property": ["Our DFT code, r²SCAN+rVV10 single point with Bader charges (12 atoms, 160 k-points): 13 s on 16 vCPUs (Intel Xeon)."]}}